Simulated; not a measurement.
{"series": "Fluorite oxides with 2 Gd on cation sites and 1 anion vacancy, in a cell of 32 formula units, as a (001) film at 0% strain", "what_changes": "the host", "about": "These values are gathered from the members' own records, and the series may have further members that aren't given here. A pair of members is compared in the methods that have both. The methods disagree on it if two put it in opposite orders, each by more than any stated margin, and it's otherwise too close to tell if one is within that margin. Signs are counted likewise. A percentage is null where the mean size is within the margin. Agreement between methods doesn't show that they're right.", "quantities": [{"quantity": "the monoclinic (P2₁/c) phase's energy over that of the polar phase in the film's named orientation, in meV per formula unit", "methods_and_checks": ["DFT, from structures that the learned potential PET-MAD proposed. Each semilocal functional has its own relaxations, and any other method is a single point on those of r²SCAN+rVV10. A film is a bulk cell, strained from its own composition's stress-free polar phase. This phase takes its lowest orientation on that plane in r²SCAN+rVV10, while the polar one that it's set against isn't turned. The other methods mostly keep that orientation, which needn't be their lowest. The nearest checks against measurements follow, for r²SCAN+rVV10. The tetragonal phase's energy over the monoclinic's at 0 K, against the heats of that change in hot HfO2 and ZrO2: 28% too high on 2 values (mark 30%); the change is 98% off. This missed our marks. Whether the dopants with which one lab found a high remanent polarisation (Y, La, Sr, Ba, Nd, Sm and Er) favour polar over monoclinic HfO2, at 6.25%, more than those with a low one (Al, Ga, In, Mg, Co and Ni): 42 of 42 pairs go the right way. This met our marks. The order within either group wasn't tested. Which way HfO2's phases move with more Y, Sr, Ba, Mg or Ce, against experiment: 5 of 6 go the right way. This met our marks. The wrong one is Mg's."], "members": [{"member": "Hf0.5Zr0.5O2", "r²SCAN+rVV10": -16.1, "r²SCAN": -31.8, "PBEsol": -34.3, "LDA": -21.8, "HSE06": -40.8}, {"member": "HfO2", "r²SCAN+rVV10": -20.1, "r²SCAN": -36.2, "PBEsol": -37.7, "LDA": -26.2, "HSE06": -42.4}, {"member": "ZrO2", "r²SCAN+rVV10": -15.1, "r²SCAN": -29.6, "PBEsol": -33.1, "LDA": -19.8, "HSE06": -40.5}], "agreement": {"margin": 2.0, "all methods": {"on_each_member's_sign": {"agree": 3, "disagree": 0}, "on_each_pair's_order": {"agree": 0, "disagree": 0, "too_close_to_tell": 3}}, "r²SCAN against r²SCAN+rVV10": {"on_each_member's_sign": {"agree": 3, "disagree": 0}, "on_each_pair's_order": {"agree": 2, "disagree": 0, "too_close_to_tell": 1}, "mean_difference": -15.4, "mean_absolute_difference_as_percent_of_the_mean_size": 90.3, "mean_absolute_difference_in_changes_between_members_as_percent_of_their_mean_size": 32.0}, "PBEsol against r²SCAN+rVV10": {"on_each_member's_sign": {"agree": 3, "disagree": 0}, "on_each_pair's_order": {"agree": 2, "disagree": 0, "too_close_to_tell": 1}, "mean_difference": -17.9, "mean_absolute_difference_as_percent_of_the_mean_size": 104.9, "mean_absolute_difference_in_changes_between_members_as_percent_of_their_mean_size": 12.0}, "LDA against r²SCAN+rVV10": {"on_each_member's_sign": {"agree": 3, "disagree": 0}, "on_each_pair's_order": {"agree": 2, "disagree": 0, "too_close_to_tell": 1}, "mean_difference": -5.5, "mean_absolute_difference_as_percent_of_the_mean_size": 32.2, "mean_absolute_difference_in_changes_between_members_as_percent_of_their_mean_size": 28.0}, "HSE06 against r²SCAN+rVV10": {"on_each_member's_sign": {"agree": 3, "disagree": 0}, "on_each_pair's_order": {"agree": 0, "disagree": 0, "too_close_to_tell": 3}, "mean_difference": -24.1, "mean_absolute_difference_as_percent_of_the_mean_size": 141.1, "mean_absolute_difference_in_changes_between_members_as_percent_of_their_mean_size": 62.0}}}, {"quantity": "the tetragonal (P4₂/nmc) phase's energy over that of the polar phase in the film's named orientation, in meV per formula unit", "methods_and_checks": ["DFT, from structures that the learned potential PET-MAD proposed. Each semilocal functional has its own relaxations, and any other method is a single point on those of r²SCAN+rVV10. A film is a bulk cell, strained from its own composition's stress-free polar phase. This phase takes its lowest orientation on that plane in r²SCAN+rVV10, while the polar one that it's set against isn't turned. The other methods mostly keep that orientation, which needn't be their lowest. The nearest checks against measurements follow, for r²SCAN+rVV10. The tetragonal phase's energy over the monoclinic's at 0 K, against the heats of that change in hot HfO2 and ZrO2: 28% too high on 2 values (mark 30%); the change is 98% off. This missed our marks. Whether the dopants with which one lab found a high remanent polarisation (Y, La, Sr, Ba, Nd, Sm and Er) favour polar over monoclinic HfO2, at 6.25%, more than those with a low one (Al, Ga, In, Mg, Co and Ni): 42 of 42 pairs go the right way. This met our marks. The order within either group wasn't tested. Which way HfO2's phases move with more Y, Sr, Ba, Mg or Ce, against experiment: 5 of 6 go the right way. This met our marks. The wrong one is Mg's."], "members": [{"member": "Hf0.5Zr0.5O2", "r²SCAN+rVV10": 27.6, "r²SCAN": 28.2, "PBEsol": 25.1, "LDA": 17.4, "HSE06": 26.4}, {"member": "HfO2", "note": "Its own record lists a doubt. The cell that is listed as tetragonal is so only on average. It has distorted with the cell's own period, and only 8% of the Hf and Zr that could have eight bonds keep them. An undistorted tetragonal phase would lie higher.", "r²SCAN+rVV10": 40.0, "r²SCAN": 39.3, "PBEsol": 36.1, "LDA": 34.0, "HSE06": 35.8}, {"member": "ZrO2", "r²SCAN+rVV10": 6.6, "r²SCAN": 11.6, "PBEsol": 8.2, "LDA": -6.9, "HSE06": 14.6}], "agreement": {"margin": 2.0, "all methods": {"on_each_member's_sign": {"agree": 2, "disagree": 1}, "on_each_pair's_order": {"agree": 3, "disagree": 0}}, "r²SCAN against r²SCAN+rVV10": {"on_each_member's_sign": {"agree": 3, "disagree": 0}, "on_each_pair's_order": {"agree": 3, "disagree": 0}, "mean_difference": 1.63, "mean_absolute_difference_as_percent_of_the_mean_size": 8.5, "mean_absolute_difference_in_changes_between_members_as_percent_of_their_mean_size": 17.1}, "PBEsol against r²SCAN+rVV10": {"on_each_member's_sign": {"agree": 3, "disagree": 0}, "on_each_pair's_order": {"agree": 3, "disagree": 0}, "mean_difference": -1.6, "mean_absolute_difference_as_percent_of_the_mean_size": 10.8, "mean_absolute_difference_in_changes_between_members_as_percent_of_their_mean_size": 16.5}, "LDA against r²SCAN+rVV10": {"on_each_member's_sign": {"agree": 2, "disagree": 1}, "on_each_pair's_order": {"agree": 3, "disagree": 0}, "mean_difference": -9.9, "mean_absolute_difference_as_percent_of_the_mean_size": 40.0, "mean_absolute_difference_in_changes_between_members_as_percent_of_their_mean_size": 22.5}, "HSE06 against r²SCAN+rVV10": {"on_each_member's_sign": {"agree": 3, "disagree": 0}, "on_each_pair's_order": {"agree": 3, "disagree": 0}, "mean_difference": 0.867, "mean_absolute_difference_as_percent_of_the_mean_size": 18.1, "mean_absolute_difference_in_changes_between_members_as_percent_of_their_mean_size": 36.5}}}, {"quantity": "the best-oriented polar phase's energy over that of the polar phase in the film's named orientation, in meV per formula unit", "methods_and_checks": ["DFT, from structures that the learned potential PET-MAD proposed. Each semilocal functional has its own relaxations, and any other method is a single point on those of r²SCAN+rVV10. A film is a bulk cell, strained from its own composition's stress-free polar phase. This phase takes its lowest orientation on that plane in r²SCAN+rVV10, while the polar one that it's set against isn't turned. The other methods mostly keep that orientation, which needn't be their lowest. The nearest checks against measurements follow, for r²SCAN+rVV10. The tetragonal phase's energy over the monoclinic's at 0 K, against the heats of that change in hot HfO2 and ZrO2: 28% too high on 2 values (mark 30%); the change is 98% off. This missed our marks. Whether the dopants with which one lab found a high remanent polarisation (Y, La, Sr, Ba, Nd, Sm and Er) favour polar over monoclinic HfO2, at 6.25%, more than those with a low one (Al, Ga, In, Mg, Co and Ni): 42 of 42 pairs go the right way. This met our marks. The order within either group wasn't tested. Which way HfO2's phases move with more Y, Sr, Ba, Mg or Ce, against experiment: 5 of 6 go the right way. This met our marks. The wrong one is Mg's."], "members": [{"member": "Hf0.5Zr0.5O2", "r²SCAN+rVV10": 0.0, "r²SCAN": 0.0, "PBEsol": 0.0, "LDA": 0.0, "HSE06": 0.0}, {"member": "HfO2", "r²SCAN+rVV10": 0.0, "r²SCAN": 0.0, "PBEsol": 0.0, "LDA": 0.0, "HSE06": 0.0}, {"member": "ZrO2", "r²SCAN+rVV10": 0.0, "r²SCAN": 0.0, "PBEsol": 0.0, "LDA": 0.0, "HSE06": 0.0}], "agreement": {"margin": 2.0, "all methods": {"on_each_member's_sign": {"agree": 0, "disagree": 0, "too_close_to_tell": 3}, "on_each_pair's_order": {"agree": 0, "disagree": 0, "too_close_to_tell": 3}}, "r²SCAN against r²SCAN+rVV10": {"on_each_member's_sign": {"agree": 0, "disagree": 0, "too_close_to_tell": 3}, "on_each_pair's_order": {"agree": 0, "disagree": 0, "too_close_to_tell": 3}, "mean_difference": 0.0, "mean_absolute_difference_as_percent_of_the_mean_size": null, "mean_absolute_difference_in_changes_between_members_as_percent_of_their_mean_size": null}, "PBEsol against r²SCAN+rVV10": {"on_each_member's_sign": {"agree": 0, "disagree": 0, "too_close_to_tell": 3}, "on_each_pair's_order": {"agree": 0, "disagree": 0, "too_close_to_tell": 3}, "mean_difference": 0.0, "mean_absolute_difference_as_percent_of_the_mean_size": null, "mean_absolute_difference_in_changes_between_members_as_percent_of_their_mean_size": null}, "LDA against r²SCAN+rVV10": {"on_each_member's_sign": {"agree": 0, "disagree": 0, "too_close_to_tell": 3}, "on_each_pair's_order": {"agree": 0, "disagree": 0, "too_close_to_tell": 3}, "mean_difference": 0.0, "mean_absolute_difference_as_percent_of_the_mean_size": null, "mean_absolute_difference_in_changes_between_members_as_percent_of_their_mean_size": null}, "HSE06 against r²SCAN+rVV10": {"on_each_member's_sign": {"agree": 0, "disagree": 0, "too_close_to_tell": 3}, "on_each_pair's_order": {"agree": 0, "disagree": 0, "too_close_to_tell": 3}, "mean_difference": 0.0, "mean_absolute_difference_as_percent_of_the_mean_size": null, "mean_absolute_difference_in_changes_between_members_as_percent_of_their_mean_size": null}}}, {"quantity": "the polar phase's gap, in eV", "methods_and_checks": ["DFT, from structures that the learned potential PET-MAD proposed. Each semilocal functional has its own relaxations, and any other method is a single point on those of r²SCAN+rVV10. A film is a bulk cell, strained from its own composition's stress-free polar phase. The gap counts a defect's level. The nearest checks against measurements follow. The HSE06 gap, against a film of Hf0.5Zr0.5O2: 6% too high on 1 value (mark 10%). This met our marks."], "members": [{"member": "Hf0.5Zr0.5O2", "r²SCAN+rVV10": 3.77, "r²SCAN": 3.84, "PBEsol": 3.37, "LDA": 3.34, "HSE06": 4.87}, {"member": "HfO2", "r²SCAN+rVV10": 3.8, "r²SCAN": 3.88, "PBEsol": 3.4, "LDA": 3.36, "HSE06": 4.91}, {"member": "ZrO2", "r²SCAN+rVV10": 3.95, "r²SCAN": 3.99, "PBEsol": 3.5, "LDA": 3.51, "HSE06": 5.04}], "agreement": {"margin": 0.03, "all methods": {"on_each_member's_sign": {"agree": 3, "disagree": 0}, "on_each_pair's_order": {"agree": 2, "disagree": 0, "too_close_to_tell": 1}}, "r²SCAN against r²SCAN+rVV10": {"on_each_member's_sign": {"agree": 3, "disagree": 0}, "on_each_pair's_order": {"agree": 2, "disagree": 0, "too_close_to_tell": 1}, "mean_difference": 0.0633, "mean_absolute_difference_as_percent_of_the_mean_size": 1.6, "mean_absolute_difference_in_changes_between_members_as_percent_of_their_mean_size": 22.2}, "PBEsol against r²SCAN+rVV10": {"on_each_member's_sign": {"agree": 3, "disagree": 0}, "on_each_pair's_order": {"agree": 2, "disagree": 0, "too_close_to_tell": 1}, "mean_difference": -0.417, "mean_absolute_difference_as_percent_of_the_mean_size": 10.9, "mean_absolute_difference_in_changes_between_members_as_percent_of_their_mean_size": 27.8}, "LDA against r²SCAN+rVV10": {"on_each_member's_sign": {"agree": 3, "disagree": 0}, "on_each_pair's_order": {"agree": 2, "disagree": 0, "too_close_to_tell": 1}, "mean_difference": -0.437, "mean_absolute_difference_as_percent_of_the_mean_size": 11.4, "mean_absolute_difference_in_changes_between_members_as_percent_of_their_mean_size": 5.6}, "HSE06 against r²SCAN+rVV10": {"on_each_member's_sign": {"agree": 3, "disagree": 0}, "on_each_pair's_order": {"agree": 2, "disagree": 0, "too_close_to_tell": 1}, "mean_difference": 1.1, "mean_absolute_difference_as_percent_of_the_mean_size": 28.6, "mean_absolute_difference_in_changes_between_members_as_percent_of_their_mean_size": 11.1}}}, {"quantity": "the barrier to uniform reversal by the tetragonal structure, in meV per formula unit", "methods_and_checks": ["DFT, from structures that the learned potential PET-MAD proposed. Each semilocal functional has its own relaxations, and any other method is a single point on those of r²SCAN+rVV10. A film is a bulk cell, strained from its own composition's stress-free polar phase. A barrier is its top over the starting state, so it leaves out the larger climb from any lower structure on the way. Barriers have no measured values. The nearest checks against measurements follow, for r²SCAN+rVV10. The steepest slope of a uniform reversal's energy against its polarisation, on the route where it's least, against the coercive fields along c of (111) HfO2 films with Ce, Y or Zr: 7.7 times as large on 5 values (mark 50%). This missed our marks. Films switch by nuclei and moving walls."], "members": [{"member": "Hf0.5Zr0.5O2", "r²SCAN+rVV10": 50.0, "r²SCAN": 52.7, "PBEsol": 47.1, "LDA": 41.8, "HSE06": 48.0}, {"member": "HfO2", "r²SCAN+rVV10": 73.8, "r²SCAN": 73.8, "PBEsol": 68.0, "LDA": 65.3, "HSE06": 69.1}, {"member": "ZrO2", "r²SCAN+rVV10": 28.3, "r²SCAN": 27.7, "PBEsol": 28.3, "LDA": 24.9, "HSE06": 27.2}], "agreement": {"margin": 2.0, "all methods": {"on_each_member's_sign": {"agree": 3, "disagree": 0}, "on_each_pair's_order": {"agree": 3, "disagree": 0}}, "r²SCAN against r²SCAN+rVV10": {"on_each_member's_sign": {"agree": 3, "disagree": 0}, "on_each_pair's_order": {"agree": 3, "disagree": 0}, "mean_difference": 0.7, "mean_absolute_difference_as_percent_of_the_mean_size": 2.2, "mean_absolute_difference_in_changes_between_members_as_percent_of_their_mean_size": 7.3}, "PBEsol against r²SCAN+rVV10": {"on_each_member's_sign": {"agree": 3, "disagree": 0}, "on_each_pair's_order": {"agree": 3, "disagree": 0}, "mean_difference": -2.9, "mean_absolute_difference_as_percent_of_the_mean_size": 5.7, "mean_absolute_difference_in_changes_between_members_as_percent_of_their_mean_size": 12.7}, "LDA against r²SCAN+rVV10": {"on_each_member's_sign": {"agree": 3, "disagree": 0}, "on_each_pair's_order": {"agree": 3, "disagree": 0}, "mean_difference": -6.7, "mean_absolute_difference_as_percent_of_the_mean_size": 13.2, "mean_absolute_difference_in_changes_between_members_as_percent_of_their_mean_size": 11.2}, "HSE06 against r²SCAN+rVV10": {"on_each_member's_sign": {"agree": 3, "disagree": 0}, "on_each_pair's_order": {"agree": 3, "disagree": 0}, "mean_difference": -2.6, "mean_absolute_difference_as_percent_of_the_mean_size": 5.1, "mean_absolute_difference_in_changes_between_members_as_percent_of_their_mean_size": 7.9}}}, {"quantity": "the barrier to uniform reversal across the cation planes, in meV per formula unit", "methods_and_checks": ["DFT, from structures that the learned potential PET-MAD proposed. Each semilocal functional has its own relaxations, and any other method is a single point on those of r²SCAN+rVV10. A film is a bulk cell, strained from its own composition's stress-free polar phase. A barrier is its top over the starting state, so it leaves out the larger climb from any lower structure on the way. Barriers have no measured values. The nearest checks against measurements follow, for r²SCAN+rVV10. The steepest slope of a uniform reversal's energy against its polarisation, on the route where it's least, against the coercive fields along c of (111) HfO2 films with Ce, Y or Zr: 7.7 times as large on 5 values (mark 50%). This missed our marks. Films switch by nuclei and moving walls."], "members": [{"member": "Hf0.5Zr0.5O2", "r²SCAN+rVV10": 145.3, "r²SCAN": 156.9, "PBEsol": 147.6, "LDA": 145.3, "HSE06": 174.5}, {"member": "HfO2", "r²SCAN+rVV10": 161.9, "r²SCAN": 173.7, "PBEsol": 162.5, "LDA": 160.4, "HSE06": 188.7}, {"member": "ZrO2", "r²SCAN+rVV10": 147.8, "r²SCAN": 160.6, "PBEsol": 150.8, "LDA": 148.0, "HSE06": 182.0}], "agreement": {"margin": 2.0, "all methods": {"on_each_member's_sign": {"agree": 3, "disagree": 0}, "on_each_pair's_order": {"agree": 3, "disagree": 0}}, "r²SCAN against r²SCAN+rVV10": {"on_each_member's_sign": {"agree": 3, "disagree": 0}, "on_each_pair's_order": {"agree": 3, "disagree": 0}, "mean_difference": 12.1, "mean_absolute_difference_as_percent_of_the_mean_size": 8.0, "mean_absolute_difference_in_changes_between_members_as_percent_of_their_mean_size": 7.2}, "PBEsol against r²SCAN+rVV10": {"on_each_member's_sign": {"agree": 3, "disagree": 0}, "on_each_pair's_order": {"agree": 3, "disagree": 0}, "mean_difference": 1.97, "mean_absolute_difference_as_percent_of_the_mean_size": 1.3, "mean_absolute_difference_in_changes_between_members_as_percent_of_their_mean_size": 14.5}, "LDA against r²SCAN+rVV10": {"on_each_member's_sign": {"agree": 3, "disagree": 0}, "on_each_pair's_order": {"agree": 3, "disagree": 0}, "mean_difference": -0.433, "mean_absolute_difference_as_percent_of_the_mean_size": 0.4, "mean_absolute_difference_in_changes_between_members_as_percent_of_their_mean_size": 10.2}, "HSE06 against r²SCAN+rVV10": {"on_each_member's_sign": {"agree": 3, "disagree": 0}, "on_each_pair's_order": {"agree": 3, "disagree": 0}, "mean_difference": 30.1, "mean_absolute_difference_as_percent_of_the_mean_size": 19.8, "mean_absolute_difference_in_changes_between_members_as_percent_of_their_mean_size": 44.6}}}, {"quantity": "the barrier on the lowest free path found, in meV per formula unit", "methods_and_checks": ["DFT, from structures that the learned potential PET-MAD proposed. Each semilocal functional has its own relaxations, and any other method is a single point on those of r²SCAN+rVV10. A film is a bulk cell, strained from its own composition's stress-free polar phase. A barrier is its top over the starting state, so it leaves out the larger climb from any lower structure on the way. On a free path the rows of atoms needn't reverse in step, so its barrier depends on the cell's size. The main method is r²SCAN+rVV10. The other methods have only the saddle that is highest in the main one. Barriers have no measured values. The nearest checks against measurements follow, for r²SCAN+rVV10. The steepest slope of a uniform reversal's energy against its polarisation, on the route where it's least, against the coercive fields along c of (111) HfO2 films with Ce, Y or Zr: 7.7 times as large on 5 values (mark 50%). This missed our marks. Films switch by nuclei and moving walls."], "members": [{"member": "Hf0.5Zr0.5O2", "note": "Its own record lists a doubt. In PET-MAD the free path passes through a structure 34 meV per formula unit below both polar states. The barrier that is given counts from the start, and the climb out of that structure is larger.", "r²SCAN+rVV10": 33.7, "r²SCAN": 33.2, "PBEsol": 31.0, "LDA": 33.6, "HSE06": 34.8}, {"member": "HfO2", "note": "Its own record lists a doubt. In PET-MAD the free path passes through a structure 40 meV per formula unit below both polar states. The barrier that is given counts from the start, and the climb out of that structure is larger.", "r²SCAN+rVV10": 34.2, "r²SCAN": 33.4, "PBEsol": 31.2, "LDA": 33.8, "HSE06": 34.7}, {"member": "ZrO2", "r²SCAN+rVV10": 18.5, "r²SCAN": 18.5, "PBEsol": 19.0, "LDA": 16.1, "HSE06": 17.9}], "agreement": {"margin": 2.0, "all methods": {"on_each_member's_sign": {"agree": 3, "disagree": 0}, "on_each_pair's_order": {"agree": 2, "disagree": 0, "too_close_to_tell": 1}}, "r²SCAN against r²SCAN+rVV10": {"on_each_member's_sign": {"agree": 3, "disagree": 0}, "on_each_pair's_order": {"agree": 2, "disagree": 0, "too_close_to_tell": 1}, "mean_difference": -0.433, "mean_absolute_difference_as_percent_of_the_mean_size": 1.5, "mean_absolute_difference_in_changes_between_members_as_percent_of_their_mean_size": 5.1}, "PBEsol against r²SCAN+rVV10": {"on_each_member's_sign": {"agree": 3, "disagree": 0}, "on_each_pair's_order": {"agree": 2, "disagree": 0, "too_close_to_tell": 1}, "mean_difference": -1.73, "mean_absolute_difference_as_percent_of_the_mean_size": 7.2, "mean_absolute_difference_in_changes_between_members_as_percent_of_their_mean_size": 22.3}, "LDA against r²SCAN+rVV10": {"on_each_member's_sign": {"agree": 3, "disagree": 0}, "on_each_pair's_order": {"agree": 2, "disagree": 0, "too_close_to_tell": 1}, "mean_difference": -0.967, "mean_absolute_difference_as_percent_of_the_mean_size": 3.4, "mean_absolute_difference_in_changes_between_members_as_percent_of_their_mean_size": 14.6}, "HSE06 against r²SCAN+rVV10": {"on_each_member's_sign": {"agree": 3, "disagree": 0}, "on_each_pair's_order": {"agree": 2, "disagree": 0, "too_close_to_tell": 1}, "mean_difference": 0.333, "mean_absolute_difference_as_percent_of_the_mean_size": 2.5, "mean_absolute_difference_in_changes_between_members_as_percent_of_their_mean_size": 10.8}}}, {"quantity": "the polarisation that reverses by the tetragonal structure, in μC/cm²", "methods_and_checks": ["DFT, from structures that the learned potential PET-MAD proposed. Each semilocal functional has its own relaxations, and any other method is a single point on those of r²SCAN+rVV10. A film is a bulk cell, strained from its own composition's stress-free polar phase. The nearest checks against measurements follow, for r²SCAN+rVV10. The polarisation by the tetragonal route, against spontaneous ones inferred from Y-doped HfO2 films: 12% off on 3 values (mark 20%). This met our marks. That polarisation, against √3 times the remanent one of (111) HfO2 films with Ce, Y or Zr: 2.1 times as large on 5 values (mark 20%); the changes are 46% off; 2 of 2 go the right way. This missed our marks. A remanent value counts only the part of a film that is polar and switches."], "members": [{"member": "Hf0.5Zr0.5O2", "r²SCAN+rVV10": 48.5, "r²SCAN": 46.7, "PBEsol": 49.0, "LDA": 50.8}, {"member": "HfO2", "r²SCAN+rVV10": 49.0, "r²SCAN": 47.2, "PBEsol": 49.3, "LDA": 51.5}, {"member": "ZrO2", "r²SCAN+rVV10": 47.6, "r²SCAN": 46.0, "PBEsol": 48.6, "LDA": 49.5}], "agreement": {"margin": 0.3, "all methods": {"on_each_member's_sign": {"agree": 3, "disagree": 0}, "on_each_pair's_order": {"agree": 2, "disagree": 0, "too_close_to_tell": 1}}, "r²SCAN against r²SCAN+rVV10": {"on_each_member's_sign": {"agree": 3, "disagree": 0}, "on_each_pair's_order": {"agree": 3, "disagree": 0}, "mean_difference": -1.73, "mean_absolute_difference_as_percent_of_the_mean_size": 3.6, "mean_absolute_difference_in_changes_between_members_as_percent_of_their_mean_size": 14.3}, "PBEsol against r²SCAN+rVV10": {"on_each_member's_sign": {"agree": 3, "disagree": 0}, "on_each_pair's_order": {"agree": 2, "disagree": 0, "too_close_to_tell": 1}, "mean_difference": 0.6, "mean_absolute_difference_as_percent_of_the_mean_size": 1.2, "mean_absolute_difference_in_changes_between_members_as_percent_of_their_mean_size": 50.0}, "LDA against r²SCAN+rVV10": {"on_each_member's_sign": {"agree": 3, "disagree": 0}, "on_each_pair's_order": {"agree": 3, "disagree": 0}, "mean_difference": 2.23, "mean_absolute_difference_as_percent_of_the_mean_size": 4.6, "mean_absolute_difference_in_changes_between_members_as_percent_of_their_mean_size": 42.9}}}, {"quantity": "the polarisation that reverses across the cation planes, in μC/cm²", "methods_and_checks": ["DFT, from structures that the learned potential PET-MAD proposed. Each semilocal functional has its own relaxations, and any other method is a single point on those of r²SCAN+rVV10. A film is a bulk cell, strained from its own composition's stress-free polar phase. The nearest checks against measurements follow, for r²SCAN+rVV10. The polarisation by the tetragonal route, against spontaneous ones inferred from Y-doped HfO2 films: 12% off on 3 values (mark 20%). This met our marks. That polarisation, against √3 times the remanent one of (111) HfO2 films with Ce, Y or Zr: 2.1 times as large on 5 values (mark 20%); the changes are 46% off; 2 of 2 go the right way. This missed our marks. A remanent value counts only the part of a film that is polar and switches."], "members": [{"member": "Hf0.5Zr0.5O2", "r²SCAN+rVV10": 66.2, "r²SCAN": 67.6, "PBEsol": 66.3, "LDA": 66.3}, {"member": "HfO2", "r²SCAN+rVV10": 67.0, "r²SCAN": 68.3, "PBEsol": 67.0, "LDA": 66.8}, {"member": "ZrO2", "r²SCAN+rVV10": 67.8, "r²SCAN": 68.8, "PBEsol": 67.6, "LDA": 68.4}], "agreement": {"margin": 0.3, "all methods": {"on_each_member's_sign": {"agree": 3, "disagree": 0}, "on_each_pair's_order": {"agree": 3, "disagree": 0}}, "r²SCAN against r²SCAN+rVV10": {"on_each_member's_sign": {"agree": 3, "disagree": 0}, "on_each_pair's_order": {"agree": 3, "disagree": 0}, "mean_difference": 1.23, "mean_absolute_difference_as_percent_of_the_mean_size": 1.8, "mean_absolute_difference_in_changes_between_members_as_percent_of_their_mean_size": 25.0}, "PBEsol against r²SCAN+rVV10": {"on_each_member's_sign": {"agree": 3, "disagree": 0}, "on_each_pair's_order": {"agree": 3, "disagree": 0}, "mean_difference": -0.0333, "mean_absolute_difference_as_percent_of_the_mean_size": 0.1, "mean_absolute_difference_in_changes_between_members_as_percent_of_their_mean_size": 18.7}, "LDA against r²SCAN+rVV10": {"on_each_member's_sign": {"agree": 3, "disagree": 0}, "on_each_pair's_order": {"agree": 3, "disagree": 0}, "mean_difference": 0.167, "mean_absolute_difference_as_percent_of_the_mean_size": 0.4, "mean_absolute_difference_in_changes_between_members_as_percent_of_their_mean_size": 50.0}}}]}